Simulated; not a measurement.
{"what": "Decomposition of Al(CH3CH(CH3)O)(N(CH3)2)2 in the gas", "formula": "AlC7H19N2O", "about": "The first step by which one uncharged molecule falls into two, in the gas, which competes with atomic layer deposition. Routes of several steps, chains of radicals, reactions between molecules and those on surfaces weren't searched, and any of them can be far faster. The molecule is a precursor, a co-reactant or a possible by-product of a cycle that deposits a conductor, and may never have been made. Formulas show which atoms are joined, and no multiple bonds.", "method": {"program": "Our DFT code, in Gaussian basis sets, with all electrons and scalar relativity (X2C), but for the values that are marked as in plane waves.", "search": "The learned potential OrbMol-v2 searched each species' shapes, conformers and spins. It also ranked the breaking of every bond outside a ring, and the usual eliminations, in which an atom or group moves through a ring of up to six to another that then leaves. It sought the saddles of up to six with low products. DFT followed the loss of each ligand from a metal, and what the potential found likeliest of the rest. Retro-ene steps, those that break two bonds of a ring, and most within one alkyl group weren't searched.", "structures": "The lowest few forms of each low spin, and the saddles, were relaxed in PBE0-D3(BJ), which also gave the harmonic vibrations. That used x2c-TZVPPall on C and H, and the energies' basis on other atoms.", "energies": "Single points on those structures, each with a search for lower electronic states, in x2c-TZVPPall (quadruple zeta from K on) with added diffuse functions, and with no counterpoise correction. Open shells are unrestricted, and so is a singlet where that lowers it. Each species has the spin that is lowest in ωB97M-V, which is the main method, and a saddle has the molecule's. ωB97M(2) is a double hybrid, which can fail badly for a partly filled d shell.", "CCSD(T)": "On restricted Hartree–Fock orbitals, in x2c-TZVPPall, plus MP2's change on going to x2c-QZVPPall with added diffuse functions. Hf to Hg instead have cc-pwCVTZ-PP and cc-pwCVQZ-PP, with core potentials. The valence is correlated, with any shells just under it. It isn't extrapolated to a complete basis.", "ωB97M-V in PySCF": "A repeat in a second code, PySCF, on the same structures, in def2-TZVPPD, which has core potentials beyond Kr and otherwise no relativity.", "plane_waves": "Four functionals that are used on metals' surfaces are shown for comparison, and enter no rate. They are PAW single points on the same structures and spins, with 10 Å or more between periodic images, and cutoffs centred on 510 or 570 eV. RPBE has no dispersion, and optB88-vdW is close kin to rev-vdW-DF2, so their agreement shows little.", "thermal_terms": "An ideal gas of rigid rotors with unscaled harmonic vibrations, in one conformer. The entropy of modes under about 100 cm⁻¹ is damped by Grimme's formula. All the methods share these terms, and the spin–orbit shift.", "charges_and_bond_orders": "Intrinsic charges come from our DFT code's own form of intrinsic atomic orbitals, and bond orders are Wiberg–Mayer indices in similar orbitals.", "rates": "A channel with a saddle has transition-state theory's rate, with no tunnelling. One without is a rough ceiling, as no path was calculated: the equilibrium constant, times the rate at which its products would rejoin at every collision of hard spheres 5 Å across. That ceiling and kT/h cap every channel. A barrier to rejoining, a change of spin or the need to line up can make the real rate lower by powers of ten. Each is then slowed to 100 Pa of N2 by Lindemann and Hinshelwood's formula, with strong collisions and harmonic states. They're forward rates alone, and an error of 10 kJ/mol changes one 8-fold at 300 °C. The shared entropies' error can be tenfold too, and isn't in the spread."}, "check_against_measurements": "A check on 9 measured activation energies (of β-hydride elimination from alkyls of B, Al and Ga, and of the decay of SiH4, Si2H6 and GeH4) missed its marks, as only 5 gave a saddle in PBE0. With ωB97M-V added for such saddles, 9 of the same cases give one, and ωB97M-V is off by a mean of 10 kJ/mol (6.3%), and most on Si2H6, whose saddle lies under its products. Its changes between like molecules are 83% off, and too few are clear for a verdict. On 36 measured main-group bond enthalpies (nearly all to H, halogens or alkyls, and none of them to Ga or In), ωB97M-V is off by a mean of 10 kJ/mol (3.1%), and passes the marks that were set beforehand. Those had too few cases like this molecule's fastest channel to check it. Against 5 measured rates of silanes' and aluminium alkyls' eliminations at high pressure, the rates were off by a mean factor of 18.1 in ωB97M-V, 19.8 in PBE0-D3(BJ) and 86.0 in r²SCAN-D4. As free-energy barriers, in ωB97M-V, 8 differences between them of over 0.2 eV (0.68 on average) were 29% off, and 100% had the right sign. So ωB97M-V missed our pass mark (tenfold, with differences under 50% off and 85% right in sign). No transition metal's rate was checked, nor the slowing at low pressure.", "searched": {"starts_of_the_molecule": 36, "channels_ranked_by_the_learned_potential": 18, "saddles_sought": 6, "saddles_that_it_found": 6}, "channels": [{"reaction": "Al(CH3CH(CH3)O)(N(CH3)2)2 → AlH(N(CH3)2)2 + CH3C(CH3)O", "how": "H moves from C to Al through a ring of 4 atoms, and the bond between that Al and O breaks", "products_less_the_molecule": {"enthalpy_at_298_K_kJ_per_mol": {"ωB97M-V": 173.0, "PBE0-D3(BJ)": 173.5, "r²SCAN-D4": 173.6, "ωB97M(2)": 170.4, "CCSD(T)": 177.0, "ωB97M-V in PySCF": 174.1}, "agreement": "They agree on its sign, and span 7 kJ/mol, or 4% of ωB97M-V's.", "the_same_in_plane_waves": {"rev-vdW-DF2": 157.2, "r²SCAN+rVV10": 176.3, "optB88-vdW": 160.8, "RPBE": 116.5}, "PBE0-D3(BJ)_entropy_at_298_K_and_1_bar_J_per_mol_K": 180}, "saddle": {"notes": "It's the lowest of 32 tries with the learned potential, refined in PBE0-D3(BJ). Only the potential's own saddle, which lies close by, was followed downhill to both sides. In ωB97M-V's enthalpy it lies below the separate products.", "over_the_molecule": {"enthalpy_at_298_K_kJ_per_mol": {"ωB97M-V": 149.8, "PBE0-D3(BJ)": 146.4, "r²SCAN-D4": 137.5, "ωB97M(2)": 154.6, "CCSD(T)": 160.8, "ωB97M-V in PySCF": 150.3}, "agreement": "They agree on its sign, and span 23 kJ/mol, or 16% of ωB97M-V's.", "the_same_in_plane_waves": {"rev-vdW-DF2": 134.3, "r²SCAN+rVV10": 137.2, "optB88-vdW": 134.1, "RPBE": 135.1}, "PBE0-D3(BJ)_entropy_at_298_K_and_1_bar_J_per_mol_K": -1}, "in_PBE0-D3(BJ)": {"imaginary_wavenumber_cm⁻¹": 298, "breaking": [{"bond": "C–H", "length_Å": 2.06, "PBE0_order": 0.12}, {"bond": "Al–O", "length_Å": 1.923, "PBE0_order": 0.36}], "forming": [{"bond": "Al–H", "length_Å": 1.66, "PBE0_order": 0.63}], "atoms_Å": "Al 0.000 0.000 0.000; C -3.165 0.039 0.711; H -2.917 0.862 0.044; H -3.688 -0.752 0.176; H -3.830 0.419 1.497; C -1.943 -0.470 1.395; H -1.071 -1.229 -0.311; C -2.024 -1.773 2.111; H -1.032 -2.132 2.372; H -2.564 -2.517 1.529; H -2.584 -1.594 3.037; O -0.982 0.310 1.624; C 0.573 2.440 -1.324; H -0.048 3.342 -1.203; H 1.108 2.549 -2.281; H 1.321 2.444 -0.528; N -0.206 1.232 -1.283; C -1.180 1.169 -2.335; H -1.917 1.988 -2.276; H -0.715 1.240 -3.330; H -1.728 0.225 -2.298; C 2.063 -0.664 1.917; H 2.422 -1.704 1.977; H 2.884 -0.027 2.281; H 1.233 -0.554 2.617; N 1.665 -0.297 0.588; C 2.755 -0.383 -0.348; H 2.433 -0.082 -1.348; H 3.167 -1.402 -0.423; H 3.588 0.277 -0.059"}}, "forward_rate_at_300_°C": {"log10_per_s_in_100_Pa_of_N2": {"ωB97M-V": -0.6, "PBE0-D3(BJ)": -0.3, "r²SCAN-D4": 0.6, "ωB97M(2)": -1.0, "CCSD(T)": -1.6}, "in_ωB97M-V": {"at_high_pressure": {"log10_per_s": -0.6, "Arrhenius_energy_kJ_per_mol": 156, "log10_of_the_prefactor_per_s": 13.6}, "log10_of_the_share_of_10_Pa_of_this_reactant_that_this_step_alone_would_split_at_equilibrium": -1.1}}}, {"reaction": "Al(CH3CH(CH3)O)(N(CH3)2)2 → Al(CH3CH(CH2)O)(N(CH3)2) + HN(CH3)2", "how": "H moves from C to N through a ring of 6 atoms, and the bond between that N and Al breaks", "products_less_the_molecule": {"enthalpy_at_298_K_kJ_per_mol": {"ωB97M-V": 171.5, "PBE0-D3(BJ)": 168.8, "r²SCAN-D4": 173.8, "ωB97M(2)": 170.7, "CCSD(T)": 176.2, "ωB97M-V in PySCF": 171.9}, "agreement": "They agree on its sign, and span 7 kJ/mol, or 4% of ωB97M-V's.", "the_same_in_plane_waves": {"rev-vdW-DF2": 162.2, "r²SCAN+rVV10": 175.2, "optB88-vdW": 170.2, "RPBE": 124.5}, "PBE0-D3(BJ)_entropy_at_298_K_and_1_bar_J_per_mol_K": 161}, "saddle": {"notes": "It's the lowest of 24 tries with the learned potential, refined in PBE0-D3(BJ). It was followed downhill to both sides in PBE0-D3(BJ). In ωB97M-V's enthalpy it lies below the separate products.", "over_the_molecule": {"enthalpy_at_298_K_kJ_per_mol": {"ωB97M-V": 162.8, "PBE0-D3(BJ)": 146.1, "r²SCAN-D4": 145.5, "ωB97M(2)": 164.4, "CCSD(T)": 165.6, "ωB97M-V in PySCF": 162.8}, "agreement": "They agree on its sign, and span 20 kJ/mol, or 12% of ωB97M-V's.", "the_same_in_plane_waves": {"rev-vdW-DF2": 142.0, "r²SCAN+rVV10": 144.4, "optB88-vdW": 149.1, "RPBE": 147.6}, "PBE0-D3(BJ)_entropy_at_298_K_and_1_bar_J_per_mol_K": -22}, "in_PBE0-D3(BJ)": {"imaginary_wavenumber_cm⁻¹": 1426, "breaking": [{"bond": "C–H", "length_Å": 1.49, "PBE0_order": 0.36}, {"bond": "Al–N", "length_Å": 1.906, "PBE0_order": 0.51}], "forming": [{"bond": "N–H", "length_Å": 1.309, "PBE0_order": 0.41}], "atoms_Å": "Al 0.000 0.000 0.000; C -2.761 -1.754 1.501; H -3.281 -1.192 2.279; H -3.453 -2.479 1.067; H -1.937 -2.300 1.969; C -2.224 -0.820 0.441; H -3.069 -0.294 -0.027; C -1.397 -1.505 -0.657; H -0.881 -0.407 -1.521; H -1.997 -1.875 -1.492; H -0.864 -2.379 -0.259; O -1.364 0.157 1.045; C 0.671 0.589 -2.823; H 1.401 1.406 -2.844; H 0.157 0.575 -3.790; H 1.220 -0.350 -2.717; N -0.276 0.734 -1.737; C -1.153 1.881 -1.892; H -0.592 2.822 -1.864; H -1.689 1.839 -2.846; H -1.883 1.900 -1.081; C 1.880 -0.779 1.911; H 2.464 -1.708 1.831; H 2.433 -0.105 2.580; H 0.933 -1.018 2.399; N 1.652 -0.173 0.621; C 2.879 0.199 -0.029; H 2.689 0.695 -0.981; H 3.522 -0.671 -0.229; H 3.466 0.893 0.590"}}, "forward_rate_at_300_°C": {"log10_per_s_in_100_Pa_of_N2": {"ωB97M-V": -2.8, "PBE0-D3(BJ)": -1.2, "r²SCAN-D4": -1.2, "ωB97M(2)": -2.9, "CCSD(T)": -3.0}, "in_ωB97M-V": {"at_high_pressure": {"log10_per_s": -2.8, "Arrhenius_energy_kJ_per_mol": 170, "log10_of_the_prefactor_per_s": 12.7}, "log10_of_the_share_of_10_Pa_of_this_reactant_that_this_step_alone_would_split_at_equilibrium": -1.5}}}, {"reaction": "Al(CH3CH(CH3)O)(N(CH3)2)2 → AlH(CH3CH(CH3)O)(N(CH3)2) + CH3NCH2", "how": "H moves from C to Al through a ring of 4 atoms, and the bond between that Al and N breaks", "products_less_the_molecule": {"enthalpy_at_298_K_kJ_per_mol": {"ωB97M-V": 164.7, "PBE0-D3(BJ)": 173.1, "r²SCAN-D4": 168.4, "ωB97M(2)": 162.0, "CCSD(T)": 161.7, "ωB97M-V in PySCF": 165.4}, "agreement": "They agree on its sign, and span 11 kJ/mol, or 7% of ωB97M-V's.", "the_same_in_plane_waves": {"rev-vdW-DF2": 149.6, "r²SCAN+rVV10": 170.4, "optB88-vdW": 151.1, "RPBE": 112.1}, "PBE0-D3(BJ)_entropy_at_298_K_and_1_bar_J_per_mol_K": 174}, "saddle": {"notes": "It's the lowest of 40 tries with the learned potential, refined in PBE0-D3(BJ). Only the potential's own saddle, which lies close by, was followed downhill to both sides.", "over_the_molecule": {"enthalpy_at_298_K_kJ_per_mol": {"ωB97M-V": 178.7, "PBE0-D3(BJ)": 172.0, "r²SCAN-D4": 161.2, "ωB97M(2)": 181.7, "CCSD(T)": 181.0, "ωB97M-V in PySCF": 178.4}, "agreement": "They agree on its sign, and span 20 kJ/mol, or 11% of ωB97M-V's.", "the_same_in_plane_waves": {"rev-vdW-DF2": 154.5, "r²SCAN+rVV10": 160.6, "optB88-vdW": 154.9, "RPBE": 152.4}, "PBE0-D3(BJ)_entropy_at_298_K_and_1_bar_J_per_mol_K": 4}, "in_PBE0-D3(BJ)": {"imaginary_wavenumber_cm⁻¹": 536, "breaking": [{"bond": "C–H", "length_Å": 1.774, "PBE0_order": 0.26}, {"bond": "Al–N", "length_Å": 1.966, "PBE0_order": 0.42}], "forming": [{"bond": "Al–H", "length_Å": 1.717, "PBE0_order": 0.48}], "atoms_Å": "Al 0.000 0.000 0.000; C -3.586 -0.616 1.486; H -3.584 0.474 1.529; H -4.583 -0.950 1.190; H -3.374 -0.996 2.488; C -2.532 -1.110 0.514; H -2.772 -0.710 -0.484; C -2.515 -2.625 0.425; H -1.755 -2.960 -0.284; H -3.483 -3.013 0.100; H -2.281 -3.052 1.404; O -1.274 -0.640 0.928; C 0.422 1.187 -2.584; H 1.088 2.060 -2.677; H -0.277 1.232 -3.432; H 1.035 0.292 -2.708; N -0.274 1.158 -1.328; C -1.139 2.295 -1.145; H -0.587 3.248 -1.147; H -1.895 2.360 -1.941; H -1.676 2.229 -0.194; C 1.872 -0.667 1.027; H 2.900 -0.869 0.719; H 1.344 -1.492 1.496; H 1.148 -1.169 -0.513; N 1.425 0.553 1.237; C 2.281 1.636 0.791; H 2.174 1.821 -0.285; H 3.333 1.423 1.006; H 2.000 2.551 1.311"}}, "forward_rate_at_300_°C": {"log10_per_s_in_100_Pa_of_N2": {"ωB97M-V": -3.1, "PBE0-D3(BJ)": -2.5, "r²SCAN-D4": -1.5, "ωB97M(2)": -3.4, "CCSD(T)": -3.3}, "in_ωB97M-V": {"at_high_pressure": {"log10_per_s": -3.1, "Arrhenius_energy_kJ_per_mol": 181, "log10_of_the_prefactor_per_s": 13.4}, "log10_of_the_share_of_10_Pa_of_this_reactant_that_this_step_alone_would_split_at_equilibrium": -0.9}}}, {"reaction": "Al(CH3CH(CH3)O)(N(CH3)2)2 → Al(N(CH3)2)2(CH3CHO) + CH3", "how": "a covalent bond breaks", "products_less_the_molecule": {"enthalpy_at_298_K_kJ_per_mol": {"ωB97M-V": 357.0, "PBE0-D3(BJ)": 342.4, "r²SCAN-D4": 319.3, "ωB97M(2)": 362.6, "CCSD(T)": 356.0, "ωB97M-V in PySCF": 357.3}, "agreement": "They agree on its sign, and span 43 kJ/mol, or 12% of ωB97M-V's.", "the_same_in_plane_waves": {"rev-vdW-DF2": 343.2, "r²SCAN+rVV10": 320.8, "optB88-vdW": 336.7, "RPBE": 305.1}, "PBE0-D3(BJ)_entropy_at_298_K_and_1_bar_J_per_mol_K": 179}, "ceiling_on_the_forward_rate_at_300_°C": {"log10_per_s_in_100_Pa_of_N2": {"ωB97M-V": -13.0, "PBE0-D3(BJ)": -11.7, "r²SCAN-D4": -9.6, "ωB97M(2)": -13.5, "CCSD(T)": -12.9}, "in_ωB97M-V": {"at_high_pressure": {"log10_per_s": -13.0, "Arrhenius_energy_kJ_per_mol": 359, "log10_of_the_prefactor_per_s": 19.7}, "log10_of_the_share_of_10_Pa_of_this_reactant_that_this_step_alone_would_split_at_equilibrium": -9.5}}}, {"reaction": "Al(CH3CH(CH3)O)(N(CH3)2)2 → Al(CH3CH(CH3)O)(N(CH3)2) + N(CH3)2", "how": "a ligand leaves the metal", "products_less_the_molecule": {"enthalpy_at_298_K_kJ_per_mol": {"ωB97M-V": 390.7, "PBE0-D3(BJ)": 359.0, "r²SCAN-D4": 348.0, "ωB97M(2)": 383.1, "CCSD(T)": 384.5, "ωB97M-V in PySCF": 390.5}, "agreement": "They agree on its sign, and span 43 kJ/mol, or 11% of ωB97M-V's.", "the_same_in_plane_waves": {"rev-vdW-DF2": 351.8, "r²SCAN+rVV10": 349.7, "optB88-vdW": 354.5, "RPBE": 303.4}, "PBE0-D3(BJ)_entropy_at_298_K_and_1_bar_J_per_mol_K": 197}, "ceiling_on_the_forward_rate_at_300_°C": {"log10_per_s_in_100_Pa_of_N2": {"ωB97M-V": -15.5, "PBE0-D3(BJ)": -12.6, "r²SCAN-D4": -11.6, "ωB97M(2)": -14.8, "CCSD(T)": -14.9}, "in_ωB97M-V": {"at_high_pressure": {"log10_per_s": -15.5, "Arrhenius_energy_kJ_per_mol": 388, "log10_of_the_prefactor_per_s": 19.9}, "log10_of_the_share_of_10_Pa_of_this_reactant_that_this_step_alone_would_split_at_equilibrium": -10.6}}}, {"reaction": "Al(CH3CH(CH3)O)(N(CH3)2)2 → Al(N(CH3)2)2 + CH3CH(CH3)O", "how": "a ligand leaves the metal", "products_less_the_molecule": {"enthalpy_at_298_K_kJ_per_mol": {"ωB97M-V": 494.1, "PBE0-D3(BJ)": 457.6, "r²SCAN-D4": 454.2, "ωB97M(2)": 486.9, "CCSD(T)": 492.7, "ωB97M-V in PySCF": 494.5}, "agreement": "They agree on its sign, and span 40 kJ/mol, or 8% of ωB97M-V's.", "the_same_in_plane_waves": {"rev-vdW-DF2": 454.1, "r²SCAN+rVV10": 457.1, "optB88-vdW": 458.0, "RPBE": 404.8}, "PBE0-D3(BJ)_entropy_at_298_K_and_1_bar_J_per_mol_K": 187}, "ceiling_on_the_forward_rate_at_300_°C": {"log10_per_s_in_100_Pa_of_N2": {"ωB97M-V": -25.1, "PBE0-D3(BJ)": -21.8, "r²SCAN-D4": -21.5, "ωB97M(2)": -24.5, "CCSD(T)": -25.0}, "in_ωB97M-V": {"at_high_pressure": {"log10_per_s": -25.1, "Arrhenius_energy_kJ_per_mol": 497, "log10_of_the_prefactor_per_s": 20.1}, "log10_of_the_share_of_10_Pa_of_this_reactant_that_this_step_alone_would_split_at_equilibrium": -15.4}}}], "these_channels_together": {"conditions": "10 Pa of the vapour in 100 Pa of N2. In ωB97M-V at 300 °C the fastest is Al(CH3CH(CH3)O)(N(CH3)2)2 → AlH(N(CH3)2)2 + CH3C(CH3)O, which has the rate of its saddle. It's for single molecules, with no oligomer counted.", "fastest_of_them_at_300_°C": "the same in every method", "log10_of_the_forward_rate_per_s": {"100 °C": {"ωB97M-V": -8.1, "PBE0-D3(BJ)": -7.6, "r²SCAN-D4": -6.4, "ωB97M(2)": -8.8, "CCSD(T)": -9.6}, "200 °C": {"ωB97M-V": -3.6, "PBE0-D3(BJ)": -3.1, "r²SCAN-D4": -2.2, "ωB97M(2)": -4.1, "CCSD(T)": -4.8}, "300 °C": {"ωB97M-V": -0.6, "PBE0-D3(BJ)": -0.2, "r²SCAN-D4": 0.6, "ωB97M(2)": -1.0, "CCSD(T)": -1.5}, "400 °C": {"ωB97M-V": 1.6, "PBE0-D3(BJ)": 1.9, "r²SCAN-D4": 2.5, "ωB97M(2)": 1.2, "CCSD(T)": 0.7}}, "spread_across_methods_in_powers_of_ten": {"100 °C": 3.3, "200 °C": 2.6, "300 °C": 2.1, "400 °C": 1.8}, "°C_at_which_the_forward_rate_reaches_0.01_per_s": {"ωB97M-V": 245, "PBE0-D3(BJ)": 235, "r²SCAN-D4": 205, "ωB97M(2)": 265, "CCSD(T)": 285}, "°C_at_which_Al(CH3CH(CH3)O)(N(CH3)2)2 → AlH(N(CH3)2)2 + CH3C(CH3)O_alone_would_split_1%_of_10_Pa_of_its_reactant_at_equilibrium": {"ωB97M-V": 240, "PBE0-D3(BJ)": 240, "r²SCAN-D4": 240, "ωB97M(2)": 230, "CCSD(T)": 250}}, "species": [{"species": "Al(CH3CH(CH3)O)(N(CH3)2)2", "spin_in_ωB97M-V": "singlet", "in_PBE0-D3(BJ)": {"ligands": [{"ligand": "CH3CH(CH3)O", "count": 1, "distances_Å": {"Al–O": [1.69]}, "summed_bond_order": 0.79, "intrinsic_charge_e": -0.48}, {"ligand": "N(CH3)2", "count": 2, "distances_Å": {"Al–N": [1.775]}, "summed_bond_order": 0.84, "intrinsic_charge_e": -0.4}], "centre's_charge_e": {"intrinsic": 1.27, "Bader": 2.46}, "dipole_moment_D": 0.89, "highest_filled_level_eV": -5.93, "orbital_gap_eV": 5.61, "zero_point_energy_kJ_per_mol": 691.4, "entropy_at_298_K_J_per_mol_K": 525, "atoms_Å": "Al 0.000 0.000 0.000; C -3.127 0.383 1.096; H -2.831 1.099 0.326; H -4.218 0.377 1.153; H -2.736 0.726 2.057; C -2.587 -1.001 0.781; H -3.008 -1.324 -0.183; C -2.992 -2.014 1.834; H -2.582 -2.995 1.593; H -4.079 -2.096 1.901; H -2.606 -1.712 2.811; O -1.189 -0.988 0.685; C 0.401 2.172 -1.823; H -0.250 3.056 -1.888; H 0.871 2.045 -2.809; H 1.189 2.402 -1.105; N -0.342 1.004 -1.423; C -1.446 0.732 -2.309; H -2.152 1.575 -2.352; H -1.106 0.544 -3.338; H -2.003 -0.149 -1.984; C 1.784 -0.586 2.097; H 2.478 -1.439 2.092; H 2.203 0.168 2.780; H 0.837 -0.932 2.514; N 1.592 -0.053 0.769; C 2.830 0.365 0.165; H 2.676 0.696 -0.863; H 3.559 -0.458 0.137; H 3.301 1.192 0.717"}}, {"species": "Al(CH3CH(CH3)O)(N(CH3)2)", "spin_in_ωB97M-V": "doublet", "in_PBE0-D3(BJ)": {"ligands": [{"ligand": "CH3CH(CH3)O", "count": 1, "distances_Å": {"Al–O": [1.695]}, "summed_bond_order": 0.84, "intrinsic_charge_e": -0.48}, {"ligand": "N(CH3)2", "count": 1, "distances_Å": {"Al–N": [1.779]}, "summed_bond_order": 0.94, "intrinsic_charge_e": -0.37}], "centre's_charge_e": {"intrinsic": 0.85, "Bader": 1.65}, "atoms_Å": "Al 0.000 0.000 0.000; C 3.114 -1.217 1.939; H 3.498 -1.623 2.877; H 2.898 -2.048 1.266; H 3.892 -0.600 1.482; C 1.869 -0.386 2.178; H 1.104 -1.031 2.633; C 2.135 0.775 3.116; H 2.890 1.437 2.686; H 1.225 1.356 3.277; H 2.495 0.420 4.084; O 1.400 0.111 0.948; C -1.056 0.946 -2.471; H -0.752 0.556 -3.452; H -1.426 1.969 -2.627; H -1.895 0.341 -2.119; N 0.031 0.914 -1.526; C 1.164 1.703 -1.952; H 1.565 1.345 -2.910; H 0.890 2.758 -2.086; H 1.964 1.654 -1.212"}}, {"species": "N(CH3)2", "spin_in_ωB97M-V": "doublet", "in_PBE0-D3(BJ)": {"bond_lengths_Å": {"C–H": [1.09, 1.1], "C–N": [1.43]}, "atoms_Å": "C 0.000 0.000 0.000; H 0.303 0.885 -0.580; H 0.842 -0.690 0.051; H -0.813 -0.475 -0.570; N -0.434 0.366 1.310; C -1.540 1.269 1.267; H -2.394 0.826 0.733; H -1.858 1.538 2.274; H -1.280 2.189 0.720"}}, {"species": "Al(N(CH3)2)2", "spin_in_ωB97M-V": "doublet", "in_PBE0-D3(BJ)": {"ligands": [{"ligand": "N(CH3)2", "count": 2, "distances_Å": {"Al–N": [1.789]}, "summed_bond_order": 0.92, "intrinsic_charge_e": -0.38}], "centre's_charge_e": {"intrinsic": 0.76, "Bader": 1.62}, "atoms_Å": "Al 0.000 0.000 0.000; C 0.564 1.900 -2.073; H 0.569 2.990 -1.928; H 0.345 1.716 -3.134; H 1.573 1.533 -1.879; N -0.397 1.249 -1.218; C -1.751 1.642 -1.522; H -1.907 2.718 -1.360; H -2.011 1.430 -2.569; H -2.463 1.108 -0.889; C 2.528 1.093 0.799; H 2.786 1.313 1.844; H 3.472 0.921 0.262; H 2.063 1.987 0.380; N 1.644 -0.043 0.705; C 2.194 -1.214 1.342; H 1.490 -2.049 1.294; H 2.423 -1.032 2.402; H 3.126 -1.539 0.859"}}, {"species": "CH3CH(CH3)O", "spin_in_ωB97M-V": "doublet", "in_PBE0-D3(BJ)": {"bond_lengths_Å": {"C–H": [1.09, 1.11], "C–C": [1.52], "C–O": [1.36]}, "atoms_Å": "C 0.000 0.000 0.000; H 0.848 0.132 0.674; H -0.761 0.743 0.237; H 0.347 0.173 -1.021; C -0.574 -1.407 0.118; H -0.933 -1.540 1.164; C 0.446 -2.505 -0.165; H 0.807 -2.418 -1.191; H 1.303 -2.422 0.506; H -0.008 -3.488 -0.041; O -1.732 -1.568 -0.580"}}, {"species": "Al(N(CH3)2)2(CH3CHO)", "spin_in_ωB97M-V": "doublet", "in_PBE0-D3(BJ)": {"ligands": [{"ligand": "CH3CHO", "count": 1, "distances_Å": {"Al–O": [1.706]}, "summed_bond_order": 0.73, "intrinsic_charge_e": -0.51}, {"ligand": "N(CH3)2", "count": 2, "distances_Å": {"Al–N": [1.77]}, "summed_bond_order": 0.86, "intrinsic_charge_e": -0.39}], "centre's_charge_e": {"intrinsic": 1.29, "Bader": 2.46}, "atoms_Å": "Al 0.000 0.000 0.000; C -1.887 -2.821 -0.225; H -2.532 -3.562 -0.698; H -1.563 -3.230 0.745; H -2.494 -1.934 -0.009; C -0.738 -2.492 -1.101; H -0.322 -3.236 -1.773; O 0.135 -1.549 -0.702; C -1.898 2.089 0.505; H -1.924 3.014 -0.089; H -2.912 1.933 0.900; H -1.240 2.259 1.359; N -1.463 0.958 -0.273; C -2.371 0.658 -1.355; H -2.452 1.496 -2.061; H -3.385 0.451 -0.982; H -2.040 -0.219 -1.914; C 1.679 1.878 1.350; H 2.658 2.211 0.979; H 1.697 1.982 2.444; H 0.932 2.572 0.961; N 1.399 0.525 0.942; C 2.429 -0.396 1.362; H 3.411 -0.106 0.962; H 2.521 -0.429 2.457; H 2.212 -1.406 1.011"}}, {"species": "CH3", "spin_in_ωB97M-V": "doublet", "in_PBE0-D3(BJ)": {"bond_lengths_Å": {"C–H": [1.08]}, "atoms_Å": "C 0.000 0.000 0.000; H 0.208 0.568 0.894; H -0.318 -1.029 0.076; H 0.110 0.460 -0.970"}}, {"species": "AlH(N(CH3)2)2", "spin_in_ωB97M-V": "singlet", "in_PBE0-D3(BJ)": {"ligands": [{"ligand": "N(CH3)2", "count": 2, "distances_Å": {"Al–N": [1.776]}, "summed_bond_order": 0.9, "intrinsic_charge_e": -0.38}, {"ligand": "H", "count": 1, "distances_Å": {"Al–H": [1.579]}, "summed_bond_order": 0.91, "intrinsic_charge_e": -0.23}], "centre's_charge_e": {"intrinsic": 1.0, "Bader": 2.35}, "atoms_Å": "Al 0.000 0.000 0.000; C -2.320 -1.130 1.090; H -3.334 -0.896 0.737; H -2.369 -2.107 1.593; H -2.052 -0.385 1.843; N -1.364 -1.138 0.010; C -1.663 -2.151 -0.969; H -0.884 -2.208 -1.730; H -1.736 -3.144 -0.501; H -2.620 -1.966 -1.478; C 0.693 -0.020 -2.802; H 0.724 0.871 -3.445; H 1.410 -0.742 -3.220; H -0.305 -0.449 -2.891; N 0.997 0.317 -1.435; C 2.264 0.998 -1.315; H 2.456 1.284 -0.277; H 3.100 0.367 -1.646; H 2.288 1.914 -1.922; H 0.344 0.770 1.335"}}, {"species": "CH3C(CH3)O", "spin_in_ωB97M-V": "singlet", "in_PBE0-D3(BJ)": {"bond_lengths_Å": {"C–H": [1.09], "C–C": [1.51], "C–O": [1.21]}, "atoms_Å": "C 0.000 0.000 0.000; H 0.610 -0.391 0.818; H 0.644 0.311 -0.819; H -0.543 0.861 0.397; C -0.964 -1.057 -0.469; C -1.972 -1.537 0.541; H -1.468 -1.893 1.443; H -2.614 -0.707 0.847; H -2.581 -2.332 0.116; O -0.931 -1.495 -1.592"}}, {"species": "Al(CH3CH(CH2)O)(N(CH3)2)", "spin_in_ωB97M-V": "singlet", "in_PBE0-D3(BJ)": {"ligands": [{"ligand": "CH3CH(CH2)O", "count": 1, "distances_Å": {"Al–C": [1.939], "Al–O": [1.719]}, "summed_bond_order": 1.55, "intrinsic_charge_e": -0.87}, {"ligand": "N(CH3)2", "count": 1, "distances_Å": {"Al–N": [1.762]}, "summed_bond_order": 0.91, "intrinsic_charge_e": -0.36}], "centre's_charge_e": {"intrinsic": 1.24, "Bader": 2.37}, "atoms_Å": "Al 0.000 0.000 0.000; C -1.454 1.085 -0.684; H -2.231 1.404 0.010; H -1.229 1.906 -1.364; C -1.774 -0.247 -1.413; H -2.744 -0.635 -1.081; C -1.758 -0.132 -2.919; H -1.870 -1.116 -3.377; H -0.807 0.292 -3.256; H -2.566 0.515 -3.267; O -0.757 -1.190 -0.983; C 2.201 -1.294 1.204; H 3.242 -1.143 0.890; H 1.789 -2.110 0.605; H 2.218 -1.625 2.251; N 1.419 -0.091 1.041; C 1.921 1.017 1.814; H 1.926 0.792 2.889; H 2.950 1.277 1.529; H 1.304 1.907 1.667"}}, {"species": "HN(CH3)2", "spin_in_ωB97M-V": "singlet", "in_PBE0-D3(BJ)": {"bond_lengths_Å": {"C–H": [1.09, 1.1], "C–N": [1.45], "N–H": [1.01]}, "atoms_Å": "C 0.000 0.000 0.000; H -0.868 -0.658 0.091; H -0.229 0.743 -0.765; H 0.844 -0.614 -0.354; N 0.241 0.653 1.266; H 0.952 1.363 1.157; C 0.626 -0.271 2.308; H 1.496 -0.897 2.051; H -0.209 -0.944 2.522; H 0.853 0.274 3.225"}}, {"species": "AlH(CH3CH(CH3)O)(N(CH3)2)", "spin_in_ωB97M-V": "singlet", "in_PBE0-D3(BJ)": {"ligands": [{"ligand": "CH3CH(CH3)O", "count": 1, "distances_Å": {"Al–O": [1.689]}, "summed_bond_order": 0.8, "intrinsic_charge_e": -0.49}, {"ligand": "N(CH3)2", "count": 1, "distances_Å": {"Al–N": [1.765]}, "summed_bond_order": 0.92, "intrinsic_charge_e": -0.38}, {"ligand": "H", "count": 1, "distances_Å": {"Al–H": [1.578]}, "summed_bond_order": 0.89, "intrinsic_charge_e": -0.24}], "centre's_charge_e": {"intrinsic": 1.11, "Bader": 2.38}, "atoms_Å": "Al 0.000 0.000 0.000; C 0.058 -0.276 3.822; H 0.215 0.789 3.642; H -0.559 -0.386 4.717; H 1.030 -0.737 4.011; C -0.601 -0.930 2.624; H -1.575 -0.444 2.456; C -0.841 -2.410 2.851; H -1.479 -2.574 3.722; H 0.111 -2.920 3.017; H -1.322 -2.860 1.981; O 0.218 -0.760 1.493; C 1.311 0.552 -2.438; H 1.468 -0.190 -3.233; H 2.087 1.322 -2.554; H 0.344 1.028 -2.615; N 1.354 -0.052 -1.131; C 2.614 -0.698 -0.852; H 3.451 0.012 -0.906; H 2.608 -1.136 0.147; H 2.822 -1.500 -1.573; H -1.345 0.729 -0.385"}}, {"species": "CH3NCH2", "spin_in_ωB97M-V": "singlet", "in_PBE0-D3(BJ)": {"bond_lengths_Å": {"C–H": [1.09, 1.1], "C–N": [1.26, 1.44]}, "atoms_Å": "C 0.000 0.000 0.000; H 0.490 0.944 -0.275; H -1.029 0.052 0.350; N 0.572 -1.117 -0.072; C 1.933 -1.149 -0.540; H 2.561 -1.608 0.227; H 1.991 -1.792 -1.421; H 2.336 -0.158 -0.790"}}], "relaxed_again_in_plane_waves": {"method": "From the same search, relaxed in rev-vdW-DF2 with the spin held, and with vibrations by finite differences. Its entropy is harmonic, at 1 bar, with softer modes raised to 50 cm⁻¹.", "species": [{"species": "Al(CH3CH(CH3)O)(N(CH3)2)2", "in_rev-vdW-DF2": {"spin": "singlet", "entropy_at_298_K_J_per_mol_K": 546, "wavenumbers_cm⁻¹_(imaginary_as_negative)": "36 43 52 64 76 109 132 149 174 208 229 235 244 249 254 272 274 298 300 366 378 420 465 543 694 703 851 897 912 986 991 1023 1057 1059 1083 1085 1120 1129 1131 1138 1155 1159 1166 1265 1274 1315 1325 1344 1361 1396 1401 1420 1424 1425 1427 1429 1433 1434 1439 1442 1454 1454 1456 1474 1474 2851 2852 2854 2858 2862 2875 2877 2887 2889 2932 2943 2994 3000 3001 3006 3007 3008 3013 3024"}}]}, "run_times": ["search over shapes, conformers and spins, with the learned potential OrbMol-v2, 2 runs (26 to 30 atoms): 102 to 150 s each on 16 vCPUs (AMD EPYC, Intel Xeon).", "rev-vdW-DF2 relaxations and vibrations in plane waves, in our DFT code (30 atoms): 1,924 s on 16 vCPUs (AMD EPYC).", "single points in four functionals in plane waves, in our DFT code, 10 runs (20 to 30 atoms): 89 to 227 s each on 16 vCPUs (AMD EPYC).", "PBE0-D3(BJ) relaxations and vibrations, in our DFT code (30 atoms): 151 s on 16 vCPUs (AMD EPYC).", "single points in four functionals, with PBE0's charges and bond orders, in our DFT code, 4 runs (30 atoms): 77 to 151 s each on 16 vCPUs (AMD EPYC).", "survey of the ways to fall apart, with the learned potential OrbMol-v2 (30 atoms): 130 s on 16 vCPUs (AMD EPYC).", "CCSD(T) in a triple-zeta basis, and MP2 in a quadruple-zeta one, in our DFT code, 4 runs (26 to 30 atoms): 39 to 55 s each on one H200.", "search over shapes, conformers and spins, with the learned potential OrbMol-v2, 11 runs (4 to 22 atoms): 10 to 182 s each on 4 vCPUs (AMD EPYC, Intel Xeon).", "PBE0-D3(BJ) relaxations and vibrations, in our DFT code, 6 runs (19 to 26 atoms): 111 to 559 s each on 8 vCPUs (AMD EPYC).", "single points in four functionals, with PBE0's charges and bond orders, in our DFT code, 6 runs (19 to 26 atoms): 86 to 158 s each on 8 vCPUs (AMD EPYC).", "CCSD(T) in a triple-zeta basis, and MP2 in a quadruple-zeta one, in our DFT code, in which at least one calculation stopped for want of memory (21 atoms): 195 s on 16 vCPUs (AMD EPYC).", "CCSD(T) in a triple-zeta basis, and MP2 in a quadruple-zeta one, in our DFT code, 2 runs (21 to 22 atoms): 262 to 1,128 s each on 32 vCPUs (AMD EPYC).", "single points in four functionals in plane waves, in our DFT code, in which at least one calculation stopped for want of memory, 5 runs (20 to 26 atoms): 88 to 138 s each on 8 vCPUs (AMD EPYC).", "PBE0-D3(BJ) relaxations and vibrations, in our DFT code, 6 runs (4 to 11 atoms): 8 to 67 s each on 4 vCPUs (AMD EPYC).", "single points in four functionals, with PBE0's charges and bond orders, in our DFT code, 6 runs (4 to 11 atoms): 8 to 101 s each on 4 vCPUs (AMD EPYC).", "CCSD(T) in a triple-zeta basis, and MP2 in a quadruple-zeta one, in our DFT code, 5 runs (8 to 11 atoms): 8 to 164 s each on 8 vCPUs (AMD EPYC).", "single points in four functionals in plane waves, in our DFT code, 7 runs (4 to 19 atoms): 61 to 277 s each on 8 vCPUs (AMD EPYC).", "CCSD(T) in a triple-zeta basis, and MP2 in a quadruple-zeta one, in our DFT code, 3 runs (19 to 20 atoms): 253 to 1,249 s each on 16 vCPUs (AMD EPYC).", "CCSD(T) in a triple-zeta basis, and MP2 in a quadruple-zeta one, in our DFT code (4 atoms): 4 s on 4 vCPUs (AMD EPYC).", "search for a saddle point, with the learned potential OrbMol-v2, 6 runs (30 atoms): 361 to 1,129 s each on 16 vCPUs (AMD EPYC, Intel Xeon).", "PBE0-D3(BJ) saddle search and vibrations, in our DFT code, 3 runs (30 atoms): 159 to 484 s each on 16 vCPUs (AMD EPYC).", "CCSD(T) in a triple-zeta basis, and MP2 in a quadruple-zeta one, in our DFT code (30 atoms): 46 s on one H100."]}